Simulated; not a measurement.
{"formula": "NbFeAl", "space_group": "Imma", "property": "magnetic moments under pressure", "method": {"name": "r²SCAN, from cells of slightly less and more volume with the shape and atoms relaxed, at 0 K", "program": "our DFT code", "known_error": "In our tests of r²SCAN on three strongly magnetic metals, the net moment's fall with pressure was within 12% of the measured one in two of them, but three times too small in YFe₂, and in 29 crystals whose d ln m/d ln V was 1 or more, another meta-GGA found no magnetic order in half, and typically differed by a factor of two in the rest."}, "notes": ["The remaining notes are on the crystal's structure and ground state.", "r²SCAN can give a metal moments that are too large, or that the real one lacks, and can choose the wrong order."], "caution": "The crystal's structure or ground state is in some doubt; see the notes after the results.", "values": {"log_moment_slope_with_log_volume": 1.4, "hydrostatic_bulk_modulus_GPa": 161}, "structure": {"cell": {"a": 4.893, "b": 5.069, "c": 7.03}, "sites": [["Nb", "4e", 0, 0.25, 0.6277], ["Fe", "4c", 0.25, 0.25, 0.25], ["Al", "4a", 0, 0, 0]], "relaxed_in": "r²SCAN", "starting_structure": "a calculated one from the Alexandria database"}, "ground_state": {"method": "r²SCAN", "program": "our DFT code", "energy_above_hull_meV_per_atom": 0, "magnetic_order": "antiferromagnetic"}, "repeats": [{"of": "a calculation under pressure", "report": ["This is VASP's calculation of the response to pressure, in r²SCAN, after the crystal was relaxed again.", "Under pressure: with 2% less and more volume (steps of 0.02 in ln V), and the shape and atoms relaxed, in the same magnetic order, the pressure changes by +3.35 and −3.08 GPa, which is a bulk modulus of 161 GPa.", "The integral of the spin density's size, which is 0.94 μB per atom, changes by −2.80% when squeezed and by +2.79% when stretched, so d ln m/d ln V is 1.40.", "To allow for noise, this repeat takes a kink 1.5 times as large as a first run would. It may leave a strained cell's shape less fully relaxed."], "run_times": {"this_calculation": ["The learned potential PET-OMat, finite-difference Hessian to precondition DFT's relaxation, 4 runs (24 atoms): 10 to 13 s each on 4 vCPUs, summing to 45 s."]}}], "notes_on_the_results": {"notes": ["With 2% less and more volume (steps of 0.02 in ln V), and the shape and atoms relaxed, in the same magnetic order, the pressure changes by +3.37 and −3.09 GPa, which is a bulk modulus of 161 GPa. Each 1% of volume changes a by 0.30%, b by 0.33% and c by 0.37%.", "The integral of the spin density's size, which is 0.94 μB per atom, changes by −2.81% when squeezed and by +2.79% when stretched, so d ln m/d ln V is 1.40.", "The remaining notes are on the crystal's structure and ground state.", "In its magnetic order, a distortion shifts atoms by up to 0.02 Å, which is averaged out in the structure that is given."]}, "run_times": {"this_property": ["Our DFT code, r²SCAN relaxation in a fixed cell, 6 runs (24 atoms, 240 k-points, spin-polarised): from 31 s (1 step) to 68 s (4 steps) on 16 vCPUs (AMD EPYC), summing to 5.0 min."]}}